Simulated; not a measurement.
{"formula": "Ba4CrTa3O12", "space_group": "Im-3m", "property": "electric field gradients and quadrupole couplings", "method": {"name": "r²SCAN+U (U = 1 eV on Cr)", "program": "dft", "known_error": "In our tests on 74 crystals, none a known magnet or with a U, 83 quadrupole couplings lay typically 10% from the measured ones, but small ones can be far off, and in four salts with nearly degenerate d orbitals Fe's Mössbauer splittings were mostly 1.6 to 3 times too large."}, "notes": ["The gradients are for atoms at rest. Vzz is the tensor's principal value of largest size. A coupling is the size of eQVzz/h, for the isotope's tabulated quadrupole moment Q (Stone, IAEA, INDC(NDS)-0833, 2021). A site's number counts its element's sites in the structure's order.", "Spin–orbit coupling is left out, which can move the gradients at and beside Ta. In our tests it moved some heavy elements' by next to nothing, and Bi's in Bi₂Se₃ by over half.", "The gradients are those of the magnetic state, whose order, uneven filling of the orbitals or slight distortion can give a site a gradient or an asymmetry that the structure's symmetry forbids. Where it makes a site's atoms differ, the largest is given. An NQR line leaves out the hyperfine field of that order, which would split it.", "The remaining notes are on the crystal's structure and ground state.", "r²SCAN+U can choose the wrong magnetic order, or give one to a crystal that really has none."], "caution": "Some of these results are doubtful; see the notes after them.", "structure": {"cell": {"a": 8.132}, "sites": [["Ba", "8c", 0.25, 0.25, 0.25], ["Cr", "2a", 0, 0, 0], ["Ta", "6b", 0, 0.5, 0.5], ["O", "12d", 0.25, 0, 0.5], ["O", "12e", 0.2524, 0, 0]], "relaxed_in": "r²SCAN+U (U = 1 eV on Cr)", "starting_structure": "a calculated one from the Alexandria database"}, "values": {"sites": {"Ba": {"Vzz_1e21_V_per_m2": -3.12, "asymmetry": 0.0, "isotope": "137Ba", "quadrupole_coupling_size_MHz": 17.8, "highest_NQR_line_MHz": 8.91}, "Cr": {"Vzz_1e21_V_per_m2": 0.0}, "Ta": {"Vzz_1e21_V_per_m2": -5.53, "asymmetry": 0.0, "isotope": "181Ta", "quadrupole_coupling_size_MHz": 424, "highest_NQR_line_MHz": 90.9}, "O1": {"Vzz_1e21_V_per_m2": 2.03, "asymmetry": 0.0, "Vzz_axis": "along ⟨100⟩ (towards a neighbouring Ta)", "isotope": "17O", "quadrupole_coupling_size_MHz": 1.25, "highest_NQR_line_MHz": 0.376}, "O2": {"Vzz_1e21_V_per_m2": 3.39, "asymmetry": 0.0, "Vzz_axis": "along ⟨100⟩ (along its bonds to Cr and Ta)", "isotope": "17O", "quadrupole_coupling_size_MHz": 2.1, "highest_NQR_line_MHz": 0.629}}}, "ground_state": {"method": "r²SCAN+U", "program": "dft", "energy_above_hull_meV_per_atom": 65, "magnetic_order": "ferromagnetic"}, "notes_on_the_results": {"notes": ["By Löwdin's projections, O1's p orbital along the axis of Vzz holds 1.62 electrons, and the two across it 1.67 each on average; O2's p orbital along the axis of Vzz holds 1.61 electrons, and the two across it 1.69 each on average. These counts move charge from anions to cations, so they compare only between sites with like neighbours, and to about 0.03 electron. In our tests an imbalance of under 0.2 electron followed the gradient poorly.", "At Ba and Ta, a coarser mesh of k-points may change the gradient by up to a quarter, or by 0.04 × 10²¹ V/m² where it is small.", "The remaining notes are on the crystal's structure and ground state.", "The lowest calculated mixture of competing phases rests on the fitted energy of Cr, with which that metal's compounds are usually off by 0.1 eV for each of its atoms, and seldom by over 0.3. Alloys and other metal-rich compounds of Cr are left out in r²SCAN+U, and one of them might lower the mixture.", "The electrons with a U may settle in several states, and this is the lowest that a search found in this cell.", "The ground state's Fermi level lies about 1.0 eV above a gap of about 2.1 eV, with 2 electrons between them for every 20 atoms.", "The crystal comes out as a metal with its U, which suits insulators: a U favours moments, and an order of charges or orbitals that would open a gap can be missed."]}, "run_times": {"this_property": ["r²SCAN+U single point with electric field gradients, 2 runs (20 atoms, spin-polarised): 21 s (9×9×9 k-mesh) and 31 s (7×7×7 k-mesh) on 16 vCPUs.", "r²SCAN+U single point (20 atoms, 7×7×7 k-mesh, spin-polarised): 34 s on 16 vCPUs (Intel Xeon).", "Together these used 23 vCPU-minutes."]}}